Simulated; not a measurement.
{"formula": "Ac2RuO5", "space_group": "I4/m", "property": "band gap", "method": {"name": "HSE06, without phonons or spin–orbit coupling", "program": "dft", "known_error": "In our one test on a magnet of a 4d or 5d metal HSE06's gap was about 2 eV wider than the measured one, and in 44 magnetic insulators of 3d metals it missed by 0.7 eV on average."}, "notes": ["Whether the gap is direct is judged in the zone of the magnetic cell, which is twice as large as the crystal's primitive cell and folds its bands.", "Spin–orbit coupling, which is left out, may change this gap.", "The remaining notes are on the crystal's structure and ground state.", "The magnetic orders were compared without spin–orbit coupling, which is strong on Ru, and can change which is lowest.", "r²SCAN can choose the wrong magnetic order, or give one to a crystal that really has none."], "structure": {"cell": {"a": 9.194, "c": 6.145}, "sites": [["Ac", "8h", 0.1066, 0.315, 0], ["Ru", "4e", 0, 0, 0.321], ["O", "4d", 0, 0.5, 0.25], ["O", "16i", 0.0912, 0.8182, 0.2487]], "relaxed_in": "r²SCAN", "starting_structure": "a guess, made by putting other elements into another crystal's structure, and relaxing or resizing it with learned potentials"}, "values": {"band_gap_eV": 2.37, "gap_type": "indirect", "least_direct_gap_eV": 2.49, "band_gap_with_spin_orbit_eV": null}, "ground_state": {"method": "r²SCAN", "program": "dft", "energy_above_hull_meV_per_atom": 0, "band_gap_eV": 1.25, "band_gap_with_spin_orbit_eV": 1.23, "magnetic_order": "antiferromagnetic"}, "notes_on_the_results": {"notes": ["HSE06 with spin–orbit coupling isn't set up here for magnets. The change that the coupling makes in r²SCAN would leave a gap of 2.35 eV, but what it does to this partly filled shell there needn't hold in HSE06."]}, "run_times": {"this_property": ["HSE06 single point (32 atoms, 8 k-points, spin-polarised): 51 s on 32 vCPUs (Intel Xeon)."]}}